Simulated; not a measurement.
{"formula": "Tc2Cl8F", "space_group": "C2/m", "property": "electric field gradients and quadrupole couplings", "method": {"name": "r²SCAN+rVV10", "program": "dft", "known_error": "In our tests on 74 crystals, none a known magnet or with a U, 83 quadrupole couplings lay typically 10% from the measured ones, but small ones can be far off, and in four salts with nearly degenerate d orbitals Fe's Mössbauer splittings were mostly 1.6 to 3 times too large."}, "notes": ["The gradients are for atoms at rest. Vzz is the tensor's principal value of largest size. A coupling is the size of eQVzz/h, for the isotope's tabulated quadrupole moment Q (Stone, IAEA, INDC(NDS)-0833, 2021). A site's number counts its element's sites in the structure's order.", "The gradients are those of the magnetic state, whose order, uneven filling of the orbitals or slight distortion can give a site a gradient or an asymmetry that the structure's symmetry forbids. Where it makes a site's atoms differ, the largest is given. An NQR line leaves out the hyperfine field of that order, which would split it.", "The remaining notes are on the crystal's structure and ground state.", "Without a U, r²SCAN+rVV10 can turn an insulating oxide or halide with moments into a metal.", "r²SCAN+rVV10 can give a metal moments that are too large, or that the real one lacks, and can choose the wrong order."], "caution": "Some of these results are doubtful; see the notes after them.", "values": {"sites": {"Tc": {"Vzz_1e21_V_per_m2": -10.5, "asymmetry": 0.43, "isotope": "99Tc", "quadrupole_coupling_size_MHz": 32.9, "highest_NQR_line_MHz": 5.4}, "Cl1": {"Vzz_1e21_V_per_m2": -16.9, "asymmetry": 0.53, "Vzz_axis": "along b", "isotope": "35Cl", "quadrupole_coupling_size_MHz": 33.4, "highest_NQR_line_MHz": 17.4}, "Cl2": {"Vzz_1e21_V_per_m2": 16.1, "asymmetry": 0.02, "Vzz_axis": "towards a neighbouring Tc", "isotope": "35Cl", "quadrupole_coupling_size_MHz": 31.8, "highest_NQR_line_MHz": 15.9}, "Cl3": {"Vzz_1e21_V_per_m2": 12.3, "asymmetry": 0.4, "Vzz_axis": "towards a neighbouring Tc", "isotope": "35Cl", "quadrupole_coupling_size_MHz": 24.4, "highest_NQR_line_MHz": 12.5}, "F": {"Vzz_1e21_V_per_m2": 17.3, "asymmetry": 0.22}}}, "structure": {"cell": {"a": 10.801, "b": 7.815, "c": 6.785, "beta": 101.31}, "sites": [["Tc", "4i", 0.0813, 0, 0.2941], ["Cl", "4i", 0.144, 0, 0.6438], ["Cl", "4i", 0.2764, 0, 0.2344], ["Cl", "8j", 0.0618, 0.2896, 0.2858], ["F", "2a", 0, 0, 0]], "relaxed_in": "r²SCAN+rVV10", "starting_structure": "a calculated one from the Alexandria database"}, "ground_state": {"method": "r²SCAN+rVV10", "program": "dft", "energy_above_hull_meV_per_atom": 51, "magnetic_order": "antiferromagnetic"}, "notes_on_the_results": {"notes": ["By Löwdin's projections, Cl1's p orbital along the axis of Vzz holds 1.92 electrons, and the two across it 1.68 each on average; Cl2's p orbital along the axis of Vzz holds 1.55 electrons, and the two across it 1.84 each on average; Cl3's p orbital along the axis of Vzz holds 1.62 electrons, and the two across it 1.84 each on average. These counts move charge from anions to cations, so they compare only between sites with like neighbours, and to about 0.03 electron. In our tests such counts followed large changes of a gradient, but not always those of about 10%.", "At Tc and F, a coarser mesh of k-points may change the gradient by up to a quarter, or by 0.04 × 10²¹ V/m² where it is small.", "The remaining notes are on the crystal's structure and ground state.", "The ground state's Fermi level lies about 0.3 eV below a gap of about 1.0 eV, with 2 holes between them for every 22 atoms."]}, "run_times": {"this_property": ["r²SCAN+rVV10 single point with electric field gradients, 2 runs (22 atoms, spin-polarised): 82 s (192 k-points) and 2.0 min (336 k-points) on 16 vCPUs (Intel Xeon).", "r²SCAN+rVV10 single point (22 atoms, 192 k-points, spin-polarised): 84 s on 16 vCPUs (Intel Xeon).", "Together these used 77 vCPU-minutes."]}}